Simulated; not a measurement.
{"conductor": "Ir (fcc)", "space_group": "Fm-3m (225)", "shape": "a free-standing (100) film", "atoms_in_the_bare_cut's_repeat": "Ir4", "nominal_thickness_nm_at_r²SCAN's_lattice": 0.77, "series": ["The (100) films of Ir (fcc)", "Conductors' bare films of about 0.7 nm in thickness"], "about": "The ballistic conductance counts the channels that are open along the current, with the atoms at rest. It's the most that this perfect periodic structure could pass, with ideal contacts, and isn't a resistivity: a real line conducts far less once it's longer than a mean free path, and roughness can scatter its surface's states most.", "method": "Plane-wave PAW DFT in VASP, in r²SCAN, PBEsol, RPBE and PBEsol+SOC, at 450 eV, with the datasets Ir, about 15 Å of vacuum and no dipole correction. The structure is r²SCAN's, and in PBEsol and RPBE it's scaled evenly to that method's own bulk volume, without being relaxed again. PBEsol+SOC adds spin–orbit coupling to PBEsol's converged potential, without further self-consistency. The self-consistent run, which gives the work function, has a Gaussian smearing of 0.06 eV, and k-points that span 60 Å or more. In its fixed potential we took the bands and their slopes at 1337 k-points in r²SCAN, on a mesh that is 3 times as fine near the Fermi level. Our own script then continued each level linearly across its cell of that mesh, found the chemical potential at 300 K, and averaged the number of open channels over the electrons' energies. The bulk's values are calculated likewise, along the same direction. The nominal thickness is that of a layer that holds the conductor's atoms at the bulk's mean volume for an atom. The excess energy is at 0 K, over as much of the bulk crystal as its atoms make. 1 fΩ m² is 10⁻¹⁵ Ω m², and one quantum is 77.5 µS.", "structure_found_by": "It's a flat cut through the crystal. It keeps r²SCAN's bulk lattice along its plane, in the shortest repeat. PBEsol relaxed all its atoms, both as cut and from a shaken start with no symmetry. The shaken one ended no lower, to within 4 meV, so r²SCAN then relaxed the other. Longer repeats and other packings weren't searched, so it needn't be the lowest form, and a real film might reconstruct or break up. r²SCAN's relaxation has 0.1 eV of smearing, and k-points that span 40 Å or more. With those it also tried a start with parallel moments and one with mixed signs. No moment of 0.1 μB stayed that lowers the cell by 3 meV, so the final runs start with no spin.", "tests": "Our sums gave free electrons' exact conductance within 1% in one, two and three dimensions, but they can miscount at a node or a small gap, usually upwards, unless the mesh there is very fine. Several metals' bulk conductances are within about 1% of those that a second code, our DFT code, gave by another method, and CoSi's and CuAl2's within 3%. A finer mesh moved most tested bulks' by at most about 1%. In seven films, of Cu, Ru, Mo, NiAl, MoP, CoSi and NbAs, a cutoff of 600 eV, 5 Å more vacuum, denser k-points or a finer mesh for the bands moved r²SCAN's conductance by at most 1.1%, its excess energy by 0.4% and its work function by 0.03 eV (0.7%). ", "lab_check": "The conductance hasn't been checked against measurements. The work functions missed our check, on 24 clean faces of ten elements, in films of 1.5 nm or more, against Derry, Kern and Worth's recommended values (as arXiv:1902.07811 quotes them). On average r²SCAN's were 0.28 eV (5.9%) off, PBEsol's 0.20 eV (4.2%) and RPBE's 0.41 eV (8.7%), mostly too low, where our mark was 5%. Their changes between faces were 38 to 43% off, against a mark of 35%, though about 89% had the right sign.", "results": {"r²SCAN": {"ballistic_conductance_along": {"[011]": {"in_quanta_of_2e2_over_h_per_nm_of_width": 22.4, "per_area_of_the_cross_section_per_fOhm_m2": 2.25, "the_bulk's_per_fOhm_m2": 2.01, "over_the_bulk's": 1.12, "quanta_with_the_chemical_potential_shifted_by_eV": {"-0.2": 20.2, "-0.1": 22.8, "+0.1": 20.8, "+0.2": 17.7}, "conductivity_over_the_bulk's_if_all_states_had_one_lifetime": 0.786}, "[001]": {"in_quanta_of_2e2_over_h_per_nm_of_width": 22.8, "per_area_of_the_cross_section_per_fOhm_m2": 2.29, "the_bulk's_per_fOhm_m2": 2.02, "over_the_bulk's": 1.13, "quanta_with_the_chemical_potential_shifted_by_eV": {"-0.2": 20.6, "-0.1": 23.1, "+0.1": 21.4, "+0.2": 18.5}, "conductivity_over_the_bulk's_if_all_states_had_one_lifetime": 0.786}}, "density_of_states_at_the_chemical_potential_per_eV_and_atom_of_the_conductor": 1.49, "the_bulk's_density_of_states": 0.876, "work_function_eV": 5.68, "excess_energy_eV_per_atom": 0.742, "excess_energy_per_nominal_surface_J_m2": 3.2}, "PBEsol": {"lengths_scaled_by": 0.9951, "ballistic_conductance_along": {"[011]": {"in_quanta_of_2e2_over_h_per_nm_of_width": 22.5, "per_area_of_the_cross_section_per_fOhm_m2": 2.27, "the_bulk's_per_fOhm_m2": 2.04, "over_the_bulk's": 1.11, "quanta_with_the_chemical_potential_shifted_by_eV": {"-0.2": 20.5, "-0.1": 23.0, "+0.1": 20.5, "+0.2": 17.5}, "conductivity_over_the_bulk's_if_all_states_had_one_lifetime": 0.777}, "[001]": {"in_quanta_of_2e2_over_h_per_nm_of_width": 22.8, "per_area_of_the_cross_section_per_fOhm_m2": 2.3, "the_bulk's_per_fOhm_m2": 2.06, "over_the_bulk's": 1.12, "quanta_with_the_chemical_potential_shifted_by_eV": {"-0.2": 20.8, "-0.1": 23.1, "+0.1": 21.1, "+0.2": 18.3}, "conductivity_over_the_bulk's_if_all_states_had_one_lifetime": 0.777}}, "density_of_states_at_the_chemical_potential_per_eV_and_atom_of_the_conductor": 1.51, "the_bulk's_density_of_states": 0.895, "work_function_eV": 5.74, "excess_energy_eV_per_atom": 0.773, "excess_energy_per_nominal_surface_J_m2": 3.37}, "RPBE": {"lengths_scaled_by": 1.0091, "ballistic_conductance_along": {"[011]": {"in_quanta_of_2e2_over_h_per_nm_of_width": 22.2, "per_area_of_the_cross_section_per_fOhm_m2": 2.21, "the_bulk's_per_fOhm_m2": 1.99, "over_the_bulk's": 1.11, "quanta_with_the_chemical_potential_shifted_by_eV": {"-0.2": 20.0, "-0.1": 22.7, "+0.1": 20.1, "+0.2": 16.9}, "conductivity_over_the_bulk's_if_all_states_had_one_lifetime": 0.774}, "[001]": {"in_quanta_of_2e2_over_h_per_nm_of_width": 22.6, "per_area_of_the_cross_section_per_fOhm_m2": 2.25, "the_bulk's_per_fOhm_m2": 2.01, "over_the_bulk's": 1.12, "quanta_with_the_chemical_potential_shifted_by_eV": {"-0.2": 20.4, "-0.1": 22.9, "+0.1": 20.8, "+0.2": 17.7}, "conductivity_over_the_bulk's_if_all_states_had_one_lifetime": 0.774}}, "density_of_states_at_the_chemical_potential_per_eV_and_atom_of_the_conductor": 1.63, "the_bulk's_density_of_states": 0.967, "work_function_eV": 5.44, "excess_energy_eV_per_atom": 0.635, "excess_energy_per_nominal_surface_J_m2": 2.69}, "PBEsol+SOC": {"lengths_scaled_by": 0.9951, "ballistic_conductance_along": {"[011]": {"in_quanta_of_2e2_over_h_per_nm_of_width": 18.5, "per_area_of_the_cross_section_per_fOhm_m2": 1.87, "the_bulk's_per_fOhm_m2": 1.94, "over_the_bulk's": 0.961, "quanta_with_the_chemical_potential_shifted_by_eV": {"-0.2": 15.9, "-0.1": 17.1, "+0.1": 17.7, "+0.2": 15.6}, "conductivity_over_the_bulk's_if_all_states_had_one_lifetime": 0.616}, "[001]": {"in_quanta_of_2e2_over_h_per_nm_of_width": 18.2, "per_area_of_the_cross_section_per_fOhm_m2": 1.84, "the_bulk's_per_fOhm_m2": 1.95, "over_the_bulk's": 0.946, "quanta_with_the_chemical_potential_shifted_by_eV": {"-0.2": 16.4, "-0.1": 17.2, "+0.1": 17.6, "+0.2": 15.8}, "conductivity_over_the_bulk's_if_all_states_had_one_lifetime": 0.616}}, "density_of_states_at_the_chemical_potential_per_eV_and_atom_of_the_conductor": 1.45, "the_bulk's_density_of_states": 0.91}}, "agreement_on_the_conductance_per_area": {"[011]": {"range_across_methods_as_percent_of_their_mean": 19, "it_is": "above the bulk's in some methods, and below it in others"}, "[001]": {"range_across_methods_as_percent_of_their_mean": 21, "it_is": "above the bulk's in some methods, and below it in others"}}, "inside_the_film": {"about": "In r²SCAN. The shares of the conductance along [011] weigh each state by its projections on the atoms' spheres, which favour d orbitals.", "layers": 4, "spacings_of_the_top_layers_in_the_bulk_and_here_A": [[1.926, 1.821], [1.926, 1.972], [1.926, 1.821]], "percent_of_the_conductance_by_layer_from_the_top": [["Ir", 30.0], ["Ir", 20.0], ["Ir", 20.0], ["Ir", 30.0]]}, "structure_in_r²SCAN": {"repeat_A": [[2.724, 0.0, 0.0], [0.0, 2.724, 0.0]], "currents'_directions": {"[011]": [1.0, 0.0, 0.0], "[001]": [0.707, 0.707, 0.0]}, "atoms_A": [["Ir", 1.362, 1.362, 7.593], ["Ir", 0.0, 0.0, 9.414], ["Ir", 1.362, 1.362, 11.386], ["Ir", 0.0, 0.0, 13.207]]}, "run_times": ["r²SCAN relaxation of a bulk crystal, in VASP, 2 runs (1 atoms): 13 to 29 s each on 16 vCPUs (AMD EPYC).", "r²SCAN bands of a bulk crystal, in VASP (1 atoms): 200 s on 16 vCPUs (AMD EPYC).", "PBEsol relaxation of a bulk crystal, in VASP, 2 runs (1 atoms): 6 to 26 s each on 16 vCPUs (AMD EPYC).", "PBEsol bands of a bulk crystal, in VASP (1 atoms): 95 s on 16 vCPUs (AMD EPYC).", "RPBE relaxation of a bulk crystal, in VASP, 2 runs (1 atoms): 7 to 15 s each on 16 vCPUs (AMD EPYC).", "RPBE bands of a bulk crystal, in VASP (1 atoms): 379 s on 16 vCPUs (AMD EPYC).", "PBEsol bands with spin–orbit coupling of a bulk crystal, in VASP (1 atoms): 740 s on 16 vCPUs (AMD EPYC).", "PBEsol relaxation of a film, in VASP, 2 runs (4 atoms): 32 to 61 s each on 16 vCPUs (AMD EPYC, Intel Xeon).", "r²SCAN relaxation of a film, in VASP (4 atoms): 76 s on 16 vCPUs (Intel Xeon).", "r²SCAN single point of a film, in VASP, 2 runs (4 atoms): 173 to 230 s each on 16 vCPUs (AMD EPYC, Intel Xeon).", "r²SCAN bands of a film, in VASP (4 atoms): 722 s on 16 vCPUs (AMD EPYC).", "r²SCAN single point of a bulk crystal, in VASP (1 atoms): 42 s on 16 vCPUs (Intel Xeon).", "PBEsol bands of a film, in VASP (4 atoms): 421 s on 16 vCPUs (AMD EPYC).", "PBEsol single point of a bulk crystal, in VASP (1 atoms): 30 s on 16 vCPUs (Intel Xeon).", "RPBE bands of a film, in VASP (4 atoms): 466 s on 16 vCPUs (AMD EPYC).", "RPBE single point of a bulk crystal, in VASP (1 atoms): 15 s on 16 vCPUs (AMD EPYC).", "PBEsol bands with spin–orbit coupling of a film, in VASP (4 atoms): 2,646 s on 16 vCPUs (Intel Xeon)."]}